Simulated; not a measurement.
{"formula": "AgGaS2", "space_group": "I-42d", "property": "relaxed structure and ground state", "method": {"name": "r²SCAN", "program": "ABINIT 10.8.3", "in_general": "The crystal is relaxed with density functional theory in ABINIT, a plane-wave PAW code, using r²SCAN, a meta-GGA functional, with spin. DFT starts from a learned potential's guess (PET-MAD or PET-OMat) where that lies near the starting structure, and from the starting structure too where the guess goes far. A few collinear magnetic orders are tried wherever a moment survives, and the relaxation keeps the starting symmetry unless such an order lowers it. All this is at 0 K, for perfectly ordered crystals, without zero-point energy, spin–orbit coupling, a Hubbard U or long-range dispersion forces. ABINIT's PAW files are the JTH set, which was made with PBE."}, "values": {"volume_Å3_per_atom": 21.5, "density_g_per_cm3": 4.67, "formation_energy_eV_per_atom": -0.635, "band_gap_eV": 1.54, "least_direct_gap_eV": 1.54, "magnetic_order": "none"}, "structure": {"cell": {"a": 5.753, "c": 10.394}, "sites": [["Ag", "4a", 0, 0, 0], ["Ga", "4b", 0, 0, 0.5], ["S", "8d", 0.2895, 0.25, 0.125]], "relaxed_in": "r²SCAN", "starting_structure": "a measured one from the Crystallography Open Database", "before_relaxation": {"space_group": "I-42d", "cell": {"a": 5.743, "c": 10.26}, "sites": [["Ag", "4a", 0, 0, 0], ["Ga", "4b", 0, 0, 0.5], ["S", "8d", 0.28, 0.25, 0.125]]}}, "measured": ["Measured at an unlisted temperature: a = 5.743 Å and c = 10.260 Å (Hahn et al., Zeitschrift für anorganische und allgemeine Chemie, 1953; COD 1509348). The relaxed volume is 1.7% larger. In the measured cell, the relaxed fractional coordinates put every atom within 0.06 Å of its measured place."], "notes_on_the_results": {"notes": ["Relaxed AgGaS₂: space group I-42d, 8 atoms in the primitive cell, 21.50 Å³ per atom, 4.67 g/cm³", "Neighbours: Ag has 4 S at 2.56 Å [AgS₄ tetrahedron, angles 105 to 119°]. Ga has 4 S at 2.29 Å [GaS₄ tetrahedron]. S has 2 Ga at 2.29 Å (116° apart) and 2 Ag at 2.56 Å. The shortest Ag–Ag distance is 3.88 Å, Ag–Ga 3.88 Å and Ga–Ga 3.88 Å.", "Formation energy: −0.635 eV per atom, from fcc Ag (space group Fm-3m), α-Ga (space group Cmce) and orthorhombic S₈ (space group Fddd).", "Magnetism: no moments survive from a start with parallel spins.", "Band gap (r²SCAN): 1.54 eV, direct, at Γ."]}, "run_times": {"this_calculation": ["ABINIT, r²SCAN single point, 2 runs (8 atoms): 77 s (32 k-points, spin-polarised, light settings) and 89 s (147 k-points) on 16 vCPUs (AMD EPYC).", "The learned potential PET-OMat, finite-difference Hessian to precondition DFT's relaxation (8 atoms): 7 s on 4 vCPUs (Intel Xeon).", "ABINIT, r²SCAN relaxation (8 atoms, 32 k-points, 3 steps): 2.8 min on 16 vCPUs (AMD EPYC).", "ABINIT, r²SCAN single point with band energies (8 atoms, 75 k-points, bands at 41 k-points): 1.7 min on 16 vCPUs (AMD EPYC).", "Together these used 1.9 vCPU-hours."]}}